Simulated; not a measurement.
{"formula": "TbPt2Si2", "space_group": "I4/mmm", "property": "shifts of the vibrations at Γ with pressure", "method": {"name": "harmonic modes at Γ, from force constants by perturbation theory in r²SCAN, in cells with 2% less and more volume, with the shape and atoms relaxed", "program": "Our DFT code, with our own scripts for the modes and their slopes", "known_error": "In our only test on a metal, Sb, the slope was nearly twice the measured one, while in 14 insulators without moments, half of 62 measured slopes, all under 10 cm⁻¹ per GPa, were met within 0.4."}, "notes": ["A Grüneisen parameter is −d ln ν/d ln V, and a slope is that times the frequency over the bulk modulus, both at zero pressure and 0 K.", "In our tests, two codes' Grüneisen parameters differed by up to 0.15 for lines above 170 cm⁻¹, and mostly by up to 0.4 for those from 90 to 150, and none under 90 was compared. For a line near 90 cm⁻¹ that pressure softens fast, they were −5.9 and −4.4.", "In our tests on 20 non-magnetic metals in r²SCAN, 1.5 times the k-points along each axis changed the highest line's Grüneisen parameter by 3% or less in 18, and by 10 and 14% in the other two.", "The k-points can move a metal's low modes far: in our tests a denser mesh raised one by half in one metal, and made a large imaginary one real in another.", "Our tests of these vibrations against measurement had no crystal with a partly filled 4f shell in the core.", "The values leave out spin–orbit coupling.", "The remaining notes are on the crystal's structure and ground state.", "A real form can lie above another if it is made at high pressure or temperature. DFT can also misrank two forms, as r²SCAN puts rutile above anatase, and hcp Co above bcc.", "Tb is calculated as trivalent, with its 4f electrons held in the core, so their moment and levels are left out. Its PAW file is pslibrary's, regenerated with an added f projector that was set by agreement with VASP.", "The ground state's values with spin–orbit coupling are our DFT code's without it, plus the changes that VASP finds in r²SCAN, since our DFT code can't add it with our PAW files that hold 4f electrons in the core."], "caution": "Some of these results are doubtful; see the notes after them.", "values": {"highest_mode_slope_cm-1_per_GPa": 9.1, "highest_mode_gruneisen_parameter": 3.03, "least_gruneisen_parameter_of_modes_from_50_cm-1": 1.29, "modes": [{"frequency_cm-1": 56, "symmetry": "B1g", "allowed_in": "Raman", "gruneisen_parameter": 1.9, "slope_cm-1_per_GPa": 0.7, "kinetic_energy_and_motion": "Pt 100%"}, {"frequency_cm-1": 82, "symmetry": "Eg", "allowed_in": "Raman", "gruneisen_parameter": 7.4, "slope_cm-1_per_GPa": 4.1, "kinetic_energy_and_motion": "Pt 93%"}, {"frequency_cm-1": 99, "symmetry": "Eu", "allowed_in": "infrared", "gruneisen_parameter": 2.8, "slope_cm-1_per_GPa": 1.8, "kinetic_energy_and_motion": "Tb 71%, Pt 29%"}, {"frequency_cm-1": 125, "symmetry": "A2u", "allowed_in": "infrared", "gruneisen_parameter": 2.4, "slope_cm-1_per_GPa": 2.0, "kinetic_energy_and_motion": "Tb 73%, Pt 26%"}, {"frequency_cm-1": 282, "symmetry": "A2u", "allowed_in": "infrared", "gruneisen_parameter": 1.37, "slope_cm-1_per_GPa": 2.6, "kinetic_energy_and_motion": "Si 90%; stretches Pt–Si"}, {"frequency_cm-1": 290, "symmetry": "Eu", "allowed_in": "infrared", "gruneisen_parameter": 1.81, "slope_cm-1_per_GPa": 3.6, "kinetic_energy_and_motion": "Si 91%; stretches Pt–Si"}, {"frequency_cm-1": 310, "symmetry": "Eg", "allowed_in": "Raman", "gruneisen_parameter": 1.29, "slope_cm-1_per_GPa": 2.7, "kinetic_energy_and_motion": "Si 93%; stretches Pt–Si"}, {"frequency_cm-1": 440, "symmetry": "A1g", "allowed_in": "Raman", "gruneisen_parameter": 3.03, "slope_cm-1_per_GPa": 9.1, "kinetic_energy_and_motion": "Si 100%; stretches Si–Si and Pt–Si"}], "bulk_modulus_GPa": 147, "percent_change_of_axes_for_1_percent_of_volume": {"a": 0.5, "c": 0.01}}, "structure": {"cell": {"a": 4.171, "c": 9.834}, "sites": [["Tb", "2a", 0, 0, 0], ["Pt", "4d", 0, 0.5, 0.25], ["Si", "4e", 0, 0, 0.3815]], "relaxed_in": "r²SCAN", "starting_structure": "a calculated one from the Materials Project"}, "ground_state": {"method": "r²SCAN", "program": "our DFT code", "energy_above_hull_meV_per_atom": 74, "magnetic_order_without_4f_moments": "none"}, "notes_on_the_results": {"notes": ["If it's really a metal, free electrons largely hide the infrared lines.", "A separate calculation of its harmonic spectrum, by frozen waves, found no imaginary mode at its own wavevectors.", "The remaining notes are on the crystal's structure and ground state.", "The crystal lies 74 meV per atom above another structure of this formula, one built by analogy with a form of YPt₂Si₂, in space group P4/nmm."]}, "run_times": {"this_property": ["Our DFT code, r²SCAN relaxation in a fixed cell, 3 runs (5 atoms, 1,125 k-points, 2 steps): 25 to 26 s each on 4 vCPUs (Intel Xeon), summing to 76 s.", "Our DFT code, r²SCAN relaxation in a fixed cell, 4 runs (5 atoms, 1,125 k-points): from 9 s (1 step) to 13 s (3 steps) on 16 vCPUs (Intel Xeon), summing to 41 s.", "Our DFT code, r²SCAN DFPT Γ-point phonons with their ground state, 3 runs (5 atoms, 1,125 k-points): 1.7 to 3.0 min each on 16 vCPUs (Intel Xeon), summing to 6.5 min.", "Together these used 2.0 vCPU-hours."]}}